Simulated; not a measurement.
{"formula": "Na2CdO2", "space_group": "P2_1/c", "property": "spin–orbit splittings at the band edges", "method": {"name": "r²SCAN with spin–orbit coupling", "program": "dft", "known_error": "In our tests on 11 semiconductors with no atom heavier than tellurium, r²SCAN's split-off energies were typically 5% under the measured ones (in Carrier and Wei, arXiv:cond-mat/0403409), while its gaps are usually too narrow, and its spin splittings have had only one test against measurement (Sakano et al., arXiv:1205.3005)."}, "notes": ["The bands, and so the gap, were made self-consistent with spin–orbit coupling, with no atom moved.", "The crystal has an inversion, which with time reversal keeps every level twofold, so no band's spins are split.", "Coordinates of k are in the reciprocal axes of the conventional cell.", "The remaining notes are on the crystal's structure and ground state.", "The gap of an oxide of Zn, Cd, In or tetravalent Sn in r²SCAN is often half the real one."], "caution": "The crystal's structure or ground state is in some doubt; see the notes after the results.", "structure": {"cell": {"a": 8.243, "b": 6.346, "c": 5.791, "beta": 88.98}, "sites": [["Na", "4e", 0.0013, 0.2519, 0.0069], ["Na", "4e", 0.3521, 0.6301, 0.9589], ["Cd", "4e", 0.3411, 0.1053, 0.9003], ["O", "4e", 0.1335, 0.5167, 0.237], ["O", "4e", 0.4611, 0.1242, 0.2292]], "relaxed_in": "r²SCAN", "starting_structure": "a guess, made by putting other elements into another crystal's structure, and relaxing or resizing it with learned potentials"}, "values": {"r²SCAN_gap_without_the_coupling_eV": 1.39, "r²SCAN_gap_with_the_coupling_eV": 1.39, "valence_top_at": "zone-boundary point k = (0.5, 0, 0)", "conduction_bottom_at": "Γ", "valence_spin_splitting_meV": 0, "valence_spin_splitting_coefficient_α_eV_Å": 0, "conduction_spin_splitting_meV": 0, "conduction_spin_splitting_coefficient_α_eV_Å": 0}, "ground_state": {"method": "r²SCAN", "program": "dft", "energy_above_hull_meV_per_atom": 37, "magnetic_order": "none"}, "notes_on_the_results": {"notes": ["Without the coupling, neither edge is a threefold level that lies clear of the other bands, so no split-off energy is given.", "The remaining notes are on the crystal's structure and ground state.", "The crystal lies 37 meV per atom above another structure of this formula, one from our own calculations in space group C2/c."]}, "run_times": {"this_property": ["r²SCAN+SOC single point with band energies (20 atoms, 36 k-points, with a search for the band edges over many further k-points): 18 s on 16 vCPUs (AMD EPYC)."]}}